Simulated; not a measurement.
{"formula": "Nd4Si2O7Se3", "space_group": "I4_1/amd", "property": "phonon spectrum", "method": {"name": "harmonic phonons by finite displacements in r²SCAN", "program": "Our DFT code for the forces and phonopy 4.13 for the interpolation, with our own scripts for the force constants and sums", "known_error": "In our tests of r²SCAN on insulators without moments, the highest optical frequency at Γ, without any longitudinal shift, was typically 1.3% from the measured one (91 crystals) and the entropy at 298 K 1.2% (62), with nine in ten within about 6 and 4%, but one soft polar mode was 30% too low."}, "notes": ["The force constants are from frozen waves at 2 distinct wavevectors, on a superlattice that is at least 12 Å across.", "The LO–TO splitting is from Born charges and ε∞ found by perturbation theory in our DFT code with r²SCAN.", "The optical frequencies at Γ are without the shift of the longitudinal modes.", "The sums over the modes are given whether or not the crystal survives to each temperature, and leave out anharmonicity and thermal expansion.", "The sums also lack the part of the 4f electrons that are held in the core.", "An instability between the calculated wavevectors could be missed, as could a weak one to a uniform strain.", "The Debye temperature is that of a Debye spectrum with the same mean frequency, and can lie far from the usual one, which rests on the sound waves.", "The dispersion's lines are in the reciprocal axes of the conventional cell, and run from Γ up to the wave that doubles the primitive cell. A point with * is interpolated, which is least sure for the lowest branches, and can make a real mode imaginary. At ζ = 0 the longitudinal modes have their shift for that direction. Only the lowest and the highest modes are listed, and … stands for the rest.", "Wavevectors q are in the reciprocal axes of the conventional cell.", "Our tests of these vibrations against measurement had no crystal with a partly filled 4f shell in the core.", "The remaining notes are on the crystal's structure and ground state.", "Nd is calculated as trivalent, with its 4f electrons held in the core, so their moment and levels are left out. Its PAW file is pslibrary's, regenerated with an added f projector that was set by agreement with VASP.", "The gap in r²SCAN is usually too narrow, but the 4f levels that are left out, above all Pr's and Tb's, can really lie inside a wide gap, and make the real one narrower still."], "structure": {"origin_choice": 2, "cell": {"a": 12.124, "c": 14.471}, "sites": [["Nd", "16g", 0.1723, 0.4223, 0.875], ["Nd", "16h", 0, 0.0098, 0.334], ["Si", "16h", 0, 0.1258, 0.0938], ["O", "8e", 0, 0.25, 0.1393], ["O", "16h", 0, 0.0242, 0.1695], ["O", "32i", 0.1177, 0.1093, 0.0412], ["Se", "4a", 0, 0.75, 0.125], ["Se", "4b", 0, 0.25, 0.375], ["Se", "16f", 0.3535, 0, 0]], "relaxed_in": "r²SCAN", "starting_structure": "a calculated one from the Materials Project"}, "values": {"has_imaginary_modes": false, "highest_frequency_cm-1": 1010, "optical_frequencies_at_gamma_cm-1": [30, 30, 42, 57, 64, 64, 74, 75, 75, 79, 81, 81, 83, 84, 86, 86, 89, 90, 90, 91, 94, 95, 96, 96, 97, 97, 101, 102, 103, 103, 103, 104, 109, 109, 112, 112, 112, 114, 120, 120, 121, 122, 122, 123, 131, 136, 137, 140, 140, 141, 141, 149, 149, 149, 149, 149, 151, 155, 159, 159, 161, 161, 162, 165, 165, 166, 168, 168, 170, 171, 171, 171, 173, 174, 174, 175, 175, 180, 180, 186, 189, 191, 191, 194, 194, 196, 196, 196, 196, 204, 214, 220, 220, 231, 231, 234, 236, 242, 243, 243, 260, 261, 261, 264, 271, 271, 273, 276, 280, 284, 284, 285, 290, 290, 294, 294, 295, 324, 324, 334, 340, 340, 342, 342, 345, 350, 359, 379, 396, 398, 406, 422, 423, 423, 426, 426, 434, 434, 450, 450, 450, 485, 485, 495, 506, 508, 511, 518, 518, 520, 525, 525, 526, 527, 533, 547, 547, 697, 698, 707, 716, 829, 832, 832, 836, 837, 837, 840, 840, 842, 842, 859, 872, 906, 907, 908, 910, 923, 926, 932, 933, 933, 948, 948, 952, 998, 998, 1002, 1002], "highest_longitudinal_frequency_at_gamma_cm-1": 1009, "frequencies_at_zone_boundary_cm-1": {"q = (0, 0, 1)": [25, 25, 55, 55, 57, 57, 64, 64, 68, 68, 68, 68, 76, 76, 77, 77, 79, 79, 82, 82, 87, 87, 93, 93, 95, 95, 96, 96, 98, 98, 103, 103, 107, 107, 110, 110, 111, 111, 116, 116, 118, 118, 118, 118, 122, 122, 124, 124, 131, 131, 140, 140, 146, 146, 148, 148, 150, 150, 154, 154, 158, 158, 158, 158, 159, 159, 163, 163, 164, 164, 167, 167, 168, 168, 170, 170, 175, 175, 176, 176, 182, 182, 187, 187, 193, 193, 196, 196, 197, 197, 207, 207, 214, 214, 225, 225, 233, 233, 240, 240, 240, 240, 251, 251, 260, 260, 266, 266, 272, 272, 280, 280, 285, 285, 285, 285, 288, 288, 298, 298, 322, 322, 342, 342, 344, 344, 347, 347, 355, 355, 388, 388, 418, 418, 421, 421, 428, 428, 432, 432, 434, 434, 449, 449, 482, 482, 500, 500, 517, 517, 521, 521, 526, 526, 526, 526, 527, 527, 542, 542, 698, 698, 712, 712, 831, 831, 837, 837, 840, 840, 842, 842, 848, 848, 865, 865, 906, 906, 910, 910, 925, 925, 931, 931, 940, 940, 955, 955, 996, 996, 1009, 1009]}, "dispersion_cm-1": {"(ζ, 0, 0)": {"ζ = 0": [0, 0, 0, 30, 30, 42, 57, 64, 65, 74, 75, 75, 79, 81, 83, 84, 86, 86, 88, 89, "…", 952, 972, 998, 1002, 1002, 1009], "ζ = 1/2*": [33, 41, 48, 48, 55, 55, 60, 64, 67, 68, 68, 74, 75, 76, 77, "…", 966, 997, 1000, 1005, 1010], "ζ = 1": [25, 25, 55, 55, 57, 57, 63, 63, 68, 68, 68, 68, 76, 76, 77, 77, 79, 79, 82, 82, 87, 87, 93, 93, 95, 95, 97, 97, 98, 98, "…", 931, 931, 940, 940, 955, 955, 996, 996, 1009, 1009]}, "(ζ, ζ, 0)": {"ζ = 0": [0, 0, 0, 30, 30, 42, 57, 64, 65, 74, 75, 75, 79, 81, 83, 84, 86, 86, 88, 89, "…", 952, 972, 998, 1002, 1002, 1009], "ζ = 1/4*": [23, 27, 40, 49, 50, 53, 59, 63, 63, 66, 74, 76, 78, 79, 80, "…", 970, 998, 1001, 1004, 1009], "ζ = 1/2*": [41, 41, 51, 51, 58, 58, 62, 62, 70, 70, 72, 72, 76, 76, 81, 81, 84, 84, 90, 90, 91, 91, 93, 93, 93, 93, 94, 94, 102, 102, "…", 930, 930, 942, 942, 963, 963, 999, 999, 1007, 1007]}, "(0, 0, ζ)": {"ζ = 0": [0, 0, 0, 30, 30, 42, 59, 64, 64, 74, 75, 75, 79, 81, 81, 83, 84, 86, 86, 89, 90, 91, "…", 933, 933, 948, 948, 952, 998, 998, 1002, 1002], "ζ = 1/2*": [21, 21, 40, 40, 51, 60, 61, 61, 62, 70, 70, 72, 77, 79, 79, 79, 79, 85, 87, 89, "…", 934, 948, 952, 952, 997, 997, 1006, 1006], "ζ = 1": [25, 25, 55, 55, 57, 57, 63, 63, 68, 68, 68, 68, 76, 76, 77, 77, 79, 79, 82, 82, 87, 87, 93, 93, 95, 95, 97, 97, 98, 98, "…", 931, 931, 940, 940, 955, 955, 996, 996, 1009, 1009]}}, "density_of_states": {"bin_width_cm-1": 100, "percent_of_modes": [15, 32, 15, 7, 7, 7, 1, 2, 6, 7, 1]}, "mean_frequency_cm-1": 337, "mean_frequency_by_element_cm-1": {"Nd": 125, "Si": 574, "O": 475, "Se": 139}, "debye_temperature_of_the_mean_frequency_K": 646, "widest_gap_cm-1": 150, "branch_groups": [{"branches": 144, "range_cm-1": [0, 453], "kinetic_energy_percent": {"O": 35, "Nd": 33, "Se": 25}}, {"branches": 16, "range_cm-1": [481, 547], "kinetic_energy_percent": {"O": 78, "Si": 21}}, {"branches": 4, "range_cm-1": [697, 716], "kinetic_energy_percent": {"O": 59, "Si": 41}}, {"branches": 12, "range_cm-1": [829, 872], "kinetic_energy_percent": {"O": 72, "Si": 28}}, {"branches": 4, "range_cm-1": [905, 911], "kinetic_energy_percent": {"O": 66, "Si": 34}}, {"branches": 8, "range_cm-1": [923, 972], "kinetic_energy_percent": {"O": 55, "Si": 45}}, {"branches": 4, "range_cm-1": [996, 1010], "kinetic_energy_percent": {"O": 78, "Si": 22}}], "zero_point_energy_meV_per_atom": 62.7, "vibrational_free_energy_meV_per_atom": {"50 K": 62, "100 K": 60, "200 K": 46, "298 K": 25, "600 K": -77, "1000 K": -268}, "vibrational_entropy_J_per_K_mol_atoms": {"50 K": 2.4, "100 K": 7.8, "200 K": 17.3, "298 K": 24.5, "600 K": 39.5, "1000 K": 51.6}, "isochoric_heat_capacity_J_per_K_mol_atoms": {"50 K": 5.0, "100 K": 10.7, "200 K": 16.6, "298 K": 19.5, "600 K": 23.0, "1000 K": 24.2}, "isochoric_specific_heat_at_298_K_J_per_g_K": 0.317, "mean_on_site_force_constant_N_per_m": {"Nd": 161, "Si": 694, "O": 277, "Se": 104}, "rms_displacement_along_one_axis_at_298_K_Å": {"Nd": 0.077, "Si": 0.067, "O": 0.089, "Se": 0.097}, "rms_displacement_along_one_axis_at_0_K_Å": {"Nd": 0.034, "Si": 0.041, "O": 0.056, "Se": 0.043}, "rms_displacement_by_axis_at_298_K_Å": {"Nd": {"c": 0.072, "perpendicular to c": 0.079}, "Si": {"c": 0.072, "perpendicular to c": 0.063}, "O": {"c": 0.085, "perpendicular to c": 0.092}, "Se": {"c": 0.096, "perpendicular to c": 0.098}}}, "ground_state": {"method": "r²SCAN", "program": "our DFT code", "energy_above_hull_meV_per_atom": 0, "magnetic_order_without_4f_moments": "none"}, "notes_on_the_results": {"notes": ["The zone's boundary is listed only where a wave doubles the cell. The softest mode there has 55% of its kinetic energy on Nd, 31% on Se and 14% on O, and moves the atoms mostly perpendicular to c. O moves furthest."]}, "run_times": {"this_property": ["Our DFT code, r²SCAN single point, 47 runs: from 27 s (64 atoms, 16 k-points) to 5.0 min (128 atoms, 8 k-points) on 16 vCPUs, summing to 82 min.", "Our DFT code, r²SCAN DFPT permittivity and Born charges with their ground state (64 atoms, 16 k-points, 144-point k-mesh for the field's response in a reduced basis): 34 min on 32 vCPUs (Intel Xeon).", "phonopy, phonon spectrum and thermal properties from given force constants (64 atoms): 38 s on 4 vCPUs (Intel Xeon).", "phonopy, phonon density of states from given force constants (64 atoms): 5 s on 4 vCPUs (Intel Xeon).", "phonopy, phonon dispersion from given force constants (64 atoms): 3 s on 4 vCPUs (Intel Xeon).", "Together these used 40 vCPU-hours."]}}